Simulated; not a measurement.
{"formula": "La2Pd6B", "space_group": "P-3m1", "property": "electric field gradients and quadrupole couplings", "method": {"name": "r²SCAN", "program": "our DFT code", "known_error": "In our tests on 74 crystals, 83 quadrupole couplings of various elements lay typically 10% from the measured ones, and within 25% four times in five, though small ones can be far off."}, "notes": ["The gradients are for atoms at rest. Vzz is the tensor's principal value of largest size. A coupling is the size of eQVzz/h, for the isotope's tabulated quadrupole moment Q (Stone, IAEA, INDC(NDS)-0833, 2021).", "The gradient at Pd is what is left of large parts that cancel. In our repeats of gradients over 0.3 × 10²¹ V/m² that passed our other checks, our DFT code's and VASP's sizes differed by over a quarter at 3 of 36 sites of Pd and 12 of 55 of Pt."], "caution": "Some of these results are doubtful; see the notes after them.", "values": {"sites": {"La": {"Vzz_1e21_V_per_m2": -11.4, "asymmetry": 0.0, "isotope": "139La", "quadrupole_coupling_size_MHz": 56.9, "highest_NQR_line_MHz": 12.2}, "Pd": {"Vzz_1e21_V_per_m2": 11.2, "asymmetry": 0.92, "isotope": "105Pd", "quadrupole_coupling_size_MHz": 179, "highest_NQR_line_MHz": 47.9}, "B": {"Vzz_1e21_V_per_m2": -0.52, "asymmetry": 0.0, "Vzz_axis": "along c", "isotope": "11B", "quadrupole_coupling_size_MHz": 0.506, "highest_NQR_line_MHz": 0.253}}}, "structure": {"cell": {"a": 5.863, "c": 5.362}, "sites": [["La", "2d", "1/3", "2/3", 0.2321], ["Pd", "6i", 0.1623, 0.8377, 0.7366], ["B", "1a", 0, 0, 0]], "relaxed_in": "r²SCAN", "starting_structure": "a calculated one from the Alexandria database"}, "ground_state": {"method": "r²SCAN", "program": "our DFT code", "energy_above_hull_meV_per_atom": 51, "magnetic_order": "none"}, "notes_on_the_results": {"notes": ["By Löwdin's projections, B's p orbital along the axis of Vzz holds 0.88 electrons, and the two across it 0.75 each on average. These counts move charge from anions to cations, so they compare only between sites with like neighbours, and to about 0.03 electron. In our tests an imbalance of under 0.2 electron followed the gradient poorly.", "At La and Pd, a coarser mesh of k-points may change the gradient by up to a quarter, or by 0.04 × 10²¹ V/m² where it is small.", "Where the asymmetry is near 1, Vzz's sign and axis say little.", "The remaining notes are on the crystal's structure and ground state.", "Another structure of this formula, one from Alexandria in space group R-3m, lies 42 meV per atom below the crystal."]}, "run_times": {"this_property": ["Our DFT code, r²SCAN single point with electric field gradients, 2 runs (9 atoms): 19 s (1,452 k-points) and 22 s (2,880 k-points) on 16 vCPUs (Intel Xeon).", "Our DFT code, r²SCAN single point (9 atoms, 675 k-points): 13 s on 4 vCPUs (AMD EPYC).", "Together these used 12 vCPU-minutes."]}}